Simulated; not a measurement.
{"formula": "HfNb2Re3", "space_group": "P4/mmm", "property": "optical response and colour of a metal", "method": {"name": "r²SCAN", "program": "dft", "known_error": "In our tests on 21 metals, its reflectance near 633 nm missed the measured one by 4 percentage points in the median, but by 19 to 28 in copper, TiN and AuAl₂, and in an earlier test by 38 in VN."}, "notes": ["The spectrum is that of independent particles, without local fields or spin–orbit coupling. The free electrons' damping isn't calculated, but taken as 0.1 eV. The transitions between bands are smeared by 0.1 eV, and their lifetimes, which would smooth peaks and dips, are left out.", "A reflectance is a flat surface's at normal incidence, and the colour is that of its mirror reflection in daylight. They and ε are means over polarisations. The film is free-standing and has that mean ε, and the sunlight is AM1.5G. The sphere is far smaller than the wavelength, and a value for a range is a mean over photon energy. The dip is the lowest clear local minimum from 390 to 750 nm, and its place is only rough.", "The lowest plasmon is taken as the first energy at which ε₁ rises through zero with an ε₂ under 2, or under 5 if that zero is sharp. The strongest peak of energy loss can lie far higher. Over 8 eV ε₁ often grazes zero, so the plasmon can be many eV wide, and another zero could have counted. Its energy hasn't been tested against measurement."], "values": {"unscreened_plasma_energy_of_free_electrons_eV": 5.84, "least_unscreened_plasma_energy_over_polarisations_eV": 5.57, "polarisation_of_plasmon_and_onset": "none, as they are those of the mean ε", "lowest_plasmon_eV": 14.93, "interband_onset_eV": null, "reflectance_percent": {"450 nm": 51, "550 nm": 56, "633 nm": 56, "650 nm": 57}, "permittivity_at_633_nm": {"ε1": 7.5, "ε2": 29}, "dip_in_reflectance": {"wavelength_nm": 440, "reflectance_percent": 51}, "interband_ε2": {"0.5 eV": 33, "0.75 eV": 13, "1 eV": 21, "1.25 eV": 28, "1.5 eV": 25, "2 eV": 28, "3 eV": 22, "5 eV": 18}, "colour_CIELAB": {"L*": 80, "a*": -1, "b*": 4, "C*": 4}, "sunlight_absorbed_by_an_opaque_piece_percent": 41, "daylight_through_a_10_nm_film_percent": 16, "width_of_hyperbolic_range_eV": 0.0, "absorption_of_a_small_sphere_in_water_um2_per_um3": {"400 to 700 nm": 9.2, "700 to 1350 nm": 4.6}, "mean_interband_ε2_from_800_to_2500_nm": 22}, "structure": {"cell": {"a": 3.209, "c": 9.677}, "sites": [["Hf", "1a", 0, 0, 0], ["Nb", "2g", 0, 0, 0.3344], ["Re", "1d", 0.5, 0.5, 0.5], ["Re", "2h", 0.5, 0.5, 0.1749]], "relaxed_in": "r²SCAN", "starting_structure": "a calculated one from the Alexandria database"}, "ground_state": {"method": "r²SCAN", "program": "dft", "energy_above_hull_meV_per_atom": 0, "magnetic_order": "none"}, "notes_on_the_results": {"notes": ["The free electrons' plasma energy is 5.84 eV (6.0 across c and 5.6 along c). The mean ε₁ first rises through zero at 1.01 eV, but with an ε₂ of 25 that is too damped to count as a plasmon. The lowest zero that is sharp, or has little loss, is the plasmon at 14.93 eV.", "Up to 8 eV, the mean ε₂ of the transitions between bands has a local peak of 30 at 1.9 eV. It is already over 1 at 0.3 eV, the lowest energy that is looked at, so no onset is given. A clear window, in which it stays under 1 just above the plasmon, is looked for only where the plasmon lies under 5 eV.", "The absorption of a small sphere of it in water has no strong, clear peak between 0.5 and 5 eV, but rises to 30 μm² per μm³ by 5 eV. The sphere's plasmon needs ε₁ near −3.5 and a small ε₂.", "From 3.79 eV to 3.96 eV, ε₁ is negative for one polarisation and positive for another, and that is the widest of several such stretches. But to count as hyperbolic it has to be larger in size than ε₂ in both, and no such range is 0.05 eV wide. Within that stretch it comes nearest at 3.94 eV, where ε is 0.46 + 27i across c and −0.29 + 22i along c."]}, "run_times": {"this_property": ["r²SCAN single point with independent-particle optics (6 atoms, 588 k-points, 147-point k-mesh for the optics, 111 bands, k·p interpolation between the k-points): 84 s on 4 vCPUs (Intel Xeon)."]}}